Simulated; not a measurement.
{"material": "amorphous Ni₅₄Co₂₇Zr₁₉", "nominal_atomic_percent": {"Co": 27.0, "Ni": 54.0, "Zr": 19.0}, "how_its_cells_were_made": "The learned potential PET-OMat-S 1.0 cooled 6 melts of about 100 atoms (starting temperature 1700 to 2000 K) at 14 to 15 K/ps, with its pressure corrected to DFT's, to 45% of their starting temperature, and then to 300 K in a few ps. VASP, in r²SCAN at one k-point, with collinear spin from a ferromagnetic start, then relaxed each glass's atoms and volume at 0 K. So fast a quench leaves more disorder than a real glass has, and the composition may really crystallise or unmix.", "cell": "Number 5 of 6. One cell's values scatter about the glass's.", "atoms_in_the_cell": {"Co": 26, "Ni": 53, "Zr": 19}, "structure": {"method": "A learned potential's quench, relaxed in r²SCAN by VASP.", "cubic_cell_side_angstrom": 10.783, "positions_angstrom": {"Co": [[10.48, 5.33, 0.22], [4.06, 8.87, 2.75], [1.73, 7.11, 7.9], [2.01, 4.03, 10.2], [5.16, 4.66, 9.91], [10.73, 7.22, 9.59], [0.53, 4.12, 3.58], [1.29, 3.24, 7.22], [1.39, 5.69, 1.84], [5.97, 8.77, 6.17], [7.65, 1.54, 9.64], [0.65, 3.49, 1.3], [9.37, 4.27, 2.42], [0.35, 10.32, 6.19], [7.5, 3.06, 2.53], [1.95, 6.3, 10.23], [6.35, 2.92, 0.31], [8.92, 7.67, 0.42], [10.36, 9.39, 10.23], [5.32, 10.47, 4.18], [7.83, 2.3, 7.29], [0.93, 0.27, 8.96], [4.19, 7.0, 9.82], [0.18, 8.88, 7.93], [2.22, 3.36, 4.99], [5.77, 7.94, 3.93]], "Ni": [[3.8, 8.44, 5.24], [7.67, 0.83, 3.58], [0.88, 6.41, 4.09], [4.43, 9.1, 0.22], [3.32, 0.16, 10.02], [3.77, 2.49, 6.5], [10.38, 1.71, 6.97], [0.47, 7.81, 1.13], [4.41, 4.26, 4.88], [1.8, 8.39, 3.27], [9.8, 0.74, 10.7], [8.46, 8.99, 6.55], [2.75, 6.29, 5.8], [8.96, 5.61, 9.22], [5.24, 4.04, 2.35], [2.8, 3.93, 2.75], [9.79, 6.44, 2.3], [2.63, 2.15, 8.84], [1.96, 8.7, 9.89], [9.56, 4.09, 7.36], [8.76, 3.25, 0.36], [7.56, 9.44, 4.39], [1.97, 1.05, 6.78], [9.39, 9.72, 1.8], [7.37, 3.91, 9.0], [1.32, 8.23, 5.72], [7.75, 1.07, 1.15], [1.79, 1.71, 2.63], [1.38, 1.6, 0.09], [2.88, 7.6, 1.19], [7.64, 4.84, 6.21], [5.26, 6.29, 5.75], [5.37, 7.04, 1.59], [7.75, 7.55, 2.61], [3.93, 2.04, 3.72], [0.69, 5.04, 5.97], [3.66, 5.29, 0.83], [5.69, 4.05, 7.1], [4.23, 7.5, 7.51], [6.58, 7.83, 10.44], [9.41, 5.62, 4.55], [0.27, 10.46, 3.66], [0.57, 1.73, 4.81], [0.61, 5.14, 8.51], [5.76, 1.55, 2.34], [7.96, 9.95, 10.45], [3.91, 0.21, 1.9], [8.51, 8.16, 8.89], [6.97, 0.18, 6.25], [5.62, 0.55, 10.74], [9.2, 0.36, 5.25], [7.61, 7.14, 5.39], [4.58, 0.22, 6.45]], "Zr": [[7.35, 5.45, 0.63], [6.51, 9.63, 1.81], [10.4, 2.86, 9.38], [9.87, 8.35, 4.12], [9.05, 10.76, 8.11], [2.89, 9.62, 7.69], [2.65, 10.68, 4.49], [6.09, 2.33, 5.04], [9.18, 3.09, 5.0], [1.55, 10.14, 1.29], [9.98, 1.57, 2.35], [3.61, 6.27, 3.41], [5.25, 1.97, 8.52], [6.61, 6.46, 8.07], [3.74, 2.53, 0.72], [3.35, 4.84, 7.82], [6.87, 5.35, 3.76], [9.8, 6.72, 6.94], [5.98, 9.62, 8.7]]}}, "density": {"method": "The volume that VASP's r²SCAN gave after the learned potential's quench.", "known_error": "Against 31 measured amorphous metals it was 3% high on average, and its root-mean-square error in a change was 9%.", "g_per_cm3": 8.44}}